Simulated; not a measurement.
{"formula": "PtBrCl3", "space_group": "Cc", "property": "band gap", "method": {"name": "HSE06, without phonons or spin–orbit coupling, but for the values that name the coupling", "program": "dft", "known_error": "We have no test on such crystals, and in our tests on nine compounds of Pd, Pt or Ir without moments, none an oxide, fluoride or chloride, HSE06 missed the measured gap by 0.3 eV on average, either way."}, "notes": ["HSE06's band edges were sought on its k-mesh, at points where the ground state's bands lie at or near their edges, and where its own levels pointed to a narrower gap. So a place that symmetry doesn't fix is usually taken from those bands, and is only rough.", "The change that spin–orbit coupling makes to the gap is from HSE06 made self-consistent with it.", "Coordinates of k are in the reciprocal axes of the conventional cell."], "caution": "The crystal's structure or ground state is in some doubt; see the notes after the results.", "structure": {"cell": {"a": 6.995, "b": 14.12, "c": 6.058, "beta": 124.44}, "sites": [["Pt", "4a", 0, 0.061, 0], ["Br", "4a", 0.2488, 0.1802, 0.9995], ["Cl", "4a", 0.2259, 0.0592, 0.4679], ["Cl", "4a", 0.2694, 0.3265, 0.5083], ["Cl", "4a", 0.2716, 0.4394, 0.0331]], "relaxed_in": "r²SCAN+rVV10", "starting_structure": "a calculated one from the Alexandria database"}, "values": {"band_gap_eV": 2.17, "gap_type": "indirect", "valence_top_at": "zone-boundary point k = (0, 1, 0)", "conduction_bottom_at": "near k = (0.16, 1, 0.2)", "least_direct_gap_eV": 2.27, "least_direct_gap_at": "near k = (0.25, 0.95, 0.1)", "band_gap_with_spin_orbit_eV": 2.13, "least_direct_gap_with_spin_orbit_eV": 2.19}, "ground_state": {"method": "r²SCAN+rVV10", "program": "dft", "energy_above_hull_meV_per_atom": 12, "band_gap_eV": 1.25, "band_gap_with_spin_orbit_eV": 1.23, "magnetic_order": "none"}, "notes_on_the_results": {"notes": ["The remaining notes are on the crystal's structure and ground state.", "The crystal's relaxation moved far from the starting structure."]}, "run_times": {"this_property": ["HSE06 single point with band energies, 2 runs (10 atoms): 18 s (20 k-points, bands at 2 k-points) and 48 s (75 k-points, bands at 9 k-points) on 16 vCPUs (Intel Xeon).", "HSE06+SOC single point with band energies (10 atoms, 20 k-points, bands at 2 k-points): 2.4 min on 16 vCPUs (Intel Xeon).", "Together these used 55 vCPU-minutes."]}}